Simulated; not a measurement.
{"property": "capture of carriers at a defect's level", "host": "wurtzite AlN", "formula": "AlN", "space_group": "P6_3mc", "defect": "an interstitial H next to an interstitial N", "symbol": "H_i–N_i", "level": "(-1/-2)", "method": "Every value is calculated by DFT, and not measured, in our plane-wave PAW DFT code. Each is under its method's name: the screened hybrid HSE06; DD-r²SCAN, which is r²SCAN with a share of 1/ε∞ = 0.236 of unscreened exact exchange; the middle-range hybrid HISS; or plain r²SCAN, whose gap is too narrow. The cell has 160 sites, on r²SCAN's lattice, with one mean-value k-point and smooth cutoffs centred on 480 eV (HSE06 and HISS) and 510 eV (DD-r²SCAN and r²SCAN). Each charge's start came from a search of many sites, shapes and spins in r²SCAN and HSE06, on an earlier build. HSE06 relaxed those starts. To find two states that a downhill path joins, one charge's structure is then given the other charge and relaxed. Each method relaxed both states at those spins, and followed each along the line through the minima, with closed shells kept unpolarised. Lower electronic states were searched for at both minima's structures, and not at the other points. The points take a looser SCF tolerance than the default, which moved a test's energy by under 0.2 meV. Where the carrier leaves its orbital on the defect, the difference of the two curves is extended as a straight line. Levels have Kumagai and Oba's correction (Phys. Rev. B 89, 195205), and count from that method's own band edges. The ions beyond the cell are added, as a second vibration that a point charge displaces, to the relaxation energies, Huang–Rhys factors, light, barriers and cross-sections. Cross-sections follow Alkauskas, Yan and Van de Walle (Phys. Rev. B 90, 075202), on each method's anharmonic curves. All take HSE06's electron–phonon coupling with the bands within 26 meV of the edge, uncorrected for the cell's charge, and a point charge's Sommerfeld factor at HSE06's harmonic mean mass. That analysis is by our own code. There is no spin–orbit coupling, dispersion term, vibrational entropy or narrowing of the gap by vibrations.", "lab_check": {"result": "This kind missed most of the marks that were set before it was compared with measurements. Only its levels passed. The figures are HSE06's, mostly for Si, Ge and GaN, and no gate oxide or silicon nitride was checked.", "levels": "Passed in HSE06 and DD-r²SCAN, and missed in the other two. 55 of 57 were found, and missed by 0.13 eV on average (10% of the gap), and by up to 0.67. DD-r²SCAN's missed by 0.13, HISS's by 0.18 and r²SCAN's by 0.28. Differences within a host missed by 0.14 eV, which is 90% of their mean size, though those over 0.2 eV had the right sign in 93% of pairs. The only three in oxides (Ga₂O₃ and ZnO) were all about 0.4 eV too shallow (34 to 71% of their depth). HSE06's gaps of GaN and AlN are 8% too narrow, and the other hybrids' 5 to 16% too wide. Oxides' gaps may be further off.", "relaxation_energies": "Missed. 20 were too large by 0.17 eV on average (53% of the measured mean), as an offset and not a factor, and the other hybrids' were larger still. In GaN about 0.07 eV of that comes from how the measured ones are defined. Changes within a host were good to 28%, and those over 0.1 eV had the right sign in 96% of pairs. Ten phonon energies were 37% too low, largely as they leave out the ions beyond the cell.", "light": "Missed. All 16 energies were too low, by 0.45 eV on average (17%; DD-r²SCAN's missed by 12% and HISS's by 11%) and by up to 1.3 in ZnO, though changes over 0.2 eV within a host all had the right sign. Ten widths in GaN were within 11% on average, but their order was unreliable.", "cross_sections": "Missed badly. 30 of 44 got a value. The 16 that release under three times their relaxation energy were off by a median factor of 10, and by up to 10⁵. The other 14 were off by a median factor of about 6,000, and by up to 10¹⁰ or more, nearly all too low, as were all 7 at attractive centres.", "barriers": "Missed. The cross-sections' own had a value for only 11, which missed by 0.02 eV on average, or as much as their size. Of the 16 classical barriers on the curves, 8 were under 0.1 eV, and the rest were 0.12 to 2.3 eV. So a high barrier or a small cross-section here doesn't show that the real capture is slow."}, "known_error": "A random sample, of 69 levels of 25 defects, was repeated in HSE06 in a cell about twice as large, at one k-point. In gaps over 2 eV the levels moved by 0.3% of the gap on average, the relaxation energies by 1.5% of their mean and the barriers by 5% of theirs. In narrower gaps those were 1.3%, 7% and 27%, the last mostly in a few cases. Cross-sections typically moved under twofold, but at worst by over 10⁵ (in Ge). By the later, fuller set of those repeats, about one in nine distances between the minima, and one in seven Huang–Rhys factors, moved by 10% or more. Searching 26 crossings in all coordinates changed their barriers by about 20% of their mean, and lowered 5 by over 0.1 eV. In a small cell, VASP's HSE06 repeated 172 sums of the two relaxation energies to 0.3% of their mean in the wider gaps, and to 0.5% in the narrower. In one more it ended in another electronic state, and was 55% higher. A barrier that rests on an extended curve is rough. Searching 61 defects again, with three times the random moves, found a lower state at 7 of their 183 stable charges (4%).", "definitions": "Q is the mass-weighted distance along the straight line from the higher charge's minimum (x = 0) to the lower's (x = 1). A charge's relaxation energy is its energy at the other's structure above its own minimum. Its phonon energy is from the cell's curvature along Q about that minimum, and its Huang–Rhys factor counts the phonons in its relaxation. A barrier on the curves is the least classical energy at which the two states meet, with the carrier at its band's edge. Tunnelling or a crossing off the line can make a real activation energy far lower, and a repulsive centre's field adds to it. Marcus's is (released − λ)²/4λ, for the mean relaxation energy λ, where the two are within twofold. A capture is inverted if it releases more than the final charge's relaxation energy. Light's energies are vertical ones, between the level and that band's edge. They're given where they lie in the gap and both charges keep the carrier on the defect, and don't show that it glows. A width is at half height, for a Gaussian. It takes one vibration along the line for all those in the cell, and so is narrower than they would give wherever soft and stiff ones both take part. A cross-section is for direct capture by many phonons alone, into one final structure, and is the coefficient over √(3kT/m), with the density-of-states mass. It leaves out capture through excited or hydrogen-like states, other vibrations, Auger capture and light, so a real one can be far larger. The carrier is taken to be in its band, though many oxides trap holes by themselves. A host's atom between the sites, with an empty site beside it, has sometimes just swung aside by about 1 Å, with its bonds whole. A small v is a vacancy.", "notes_with_values_in_HSE06_unless_they_name_another_method": ["Some of these results are doubtful; see the notes after them."], "band_gap_eV": {"HSE06": 5.59, "DD-r²SCAN": 6.65, "HISS": 6.62, "r²SCAN": 4.91}, "level_above_valence_band_eV": {"HSE06": 3.16, "DD-r²SCAN": 3.68, "HISS": 3.64, "r²SCAN": 2.6}, "distance_between_the_minima_u½Å": {"HSE06": 1.32, "DD-r²SCAN": 1.31, "HISS": 1.31, "r²SCAN": 1.3}, "longest_move_of_an_atom_Å": {"HSE06": 0.14, "DD-r²SCAN": 0.14, "HISS": 0.14, "r²SCAN": 0.14}, "part_of_each_relaxation_energy_from_ions_beyond_the_cell_eV": 0.2, "states": [{"charge": -1, "net_spin_μB": 1, "structure_in_HSE06": "One H lies between the sites, with 3 Al at 1.75 to 1.94 Å. One N lies 0.79 Å from a 4-fold site of N, with 1 N at 1.37 Å and 3 Al at 1.85 to 2.00 Å. Those two atoms are 2.34 Å apart. Of the host's other atoms, these have drawn apart: N–Al from 1.89 to 2.81 Å.", "relaxation_energy_eV": {"HSE06": 1.1, "DD-r²SCAN": 1.17, "HISS": 1.23, "r²SCAN": 1.01}, "phonon_energy_meV": {"HSE06": 69, "DD-r²SCAN": 72, "HISS": 74, "r²SCAN": 68}, "Huang_Rhys_factor": {"HSE06": 15.0, "DD-r²SCAN": 15.0, "HISS": 16.0, "r²SCAN": 14.0}}, {"charge": -2, "net_spin_μB": 0, "structure_in_HSE06": "One H lies between the sites, with 3 Al at 1.76 to 1.88 Å. One N lies 0.85 Å from a 4-fold site of N, with 1 N at 1.52 Å and 3 Al at 1.79 to 1.89 Å. Those two atoms are 2.41 Å apart. Of the host's other atoms, these have drawn apart: Al–N from 1.89 to 2.85 Å.", "relaxation_energy_eV": {"HSE06": 1.15, "DD-r²SCAN": 1.22, "HISS": 1.25, "r²SCAN": 1.1}, "phonon_energy_meV": {"HSE06": 67, "DD-r²SCAN": 69, "HISS": 71, "r²SCAN": 65}, "Huang_Rhys_factor": {"HSE06": 16.0, "DD-r²SCAN": 16.0, "HISS": 17.0, "r²SCAN": 16.0}}], "electron_capture": {"reaction": "H_i–N_i(-1) + e⁻ → H_i–N_i(-2)", "centre": "repulsive", "energy_released_eV": {"HSE06": 2.43, "DD-r²SCAN": 2.97, "HISS": 2.97, "r²SCAN": 2.31}, "Marcus's_barrier_eV": {"HSE06": 0.38, "DD-r²SCAN": 0.66, "HISS": 0.61, "r²SCAN": 0.37}, "emitted_light_eV": {"HSE06": 1.28, "DD-r²SCAN": 1.75, "HISS": 1.72, "r²SCAN": 1.21}, "its_width_at_0_K_eV": {"HSE06": 0.7, "DD-r²SCAN": 0.72, "HISS": 0.74, "r²SCAN": 0.68}, "absorbed_light_that_frees_the_carrier_eV": {"HSE06": 3.54, "DD-r²SCAN": 4.14, "HISS": 4.2, "r²SCAN": 3.32}, "direct_multiphonon_cross_section_at_300_K_cm²": {"HSE06": 7.4e-22, "DD-r²SCAN": 1.1e-23, "HISS": 2e-23, "r²SCAN": 1.2e-21}, "its_range_among_the_hybrids_in_decades": 1.8, "in_HSE06": {"coupling_eV_per_u½Å": 0.0053, "coupling_taken_at": "H_i–N_i(-2)", "Sommerfeld_factor_at_300_K": 0.0077, "coefficient_at_300_K_cm³_per_s": 1.6e-14, "cross_section_cm²": {"150 K": 1.2e-22, "450 K": 2.7e-21}, "its_activation_energy_near_300_K_eV": 0.08}}, "hole_capture": {"reaction": "H_i–N_i(-2) + h⁺ → H_i–N_i(-1)", "centre": "attractive", "energy_released_eV": {"HSE06": 3.16, "DD-r²SCAN": 3.68, "HISS": 3.64, "r²SCAN": 2.6}, "barrier_rests_on_an_extended_curve_in": "HSE06, DD-r²SCAN, HISS and r²SCAN", "barrier_on_the_curves_eV": {"r²SCAN": "0.6 to 1.2, by where the extension begins"}, "Marcus's_barrier_eV": {"HSE06": 0.92, "DD-r²SCAN": 1.29, "HISS": 1.17, "r²SCAN": 0.56}, "emitted_light_eV": {"HSE06": 2.06, "DD-r²SCAN": 2.5, "HISS": 2.42, "r²SCAN": 1.59}, "its_width_at_0_K_eV": {"HSE06": 0.65, "DD-r²SCAN": 0.68, "HISS": 0.7, "r²SCAN": 0.6}, "absorbed_light_that_frees_the_carrier_eV": {"HSE06": 4.31, "DD-r²SCAN": 4.89, "HISS": 4.9, "r²SCAN": 3.7}, "doubts_on_the_cross_section": "The coupling along the line is very weak, as it is where symmetry forbids it, so other vibrations, or a band just past the edge, may carry the capture. An attractive centre often captures much faster through its hydrogen-like states.", "direct_multiphonon_cross_section_at_300_K_cm²": {"HSE06": 3.6e-24, "DD-r²SCAN": "under 1e-24", "HISS": "under 1e-24"}, "in_HSE06": {"coupling_eV_per_u½Å": 0.0011, "coupling_taken_at": "H_i–N_i(-1)", "Sommerfeld_factor_at_300_K": 32.0, "coefficient_at_300_K_cm³_per_s": 3.3e-17, "cross_section_cm²": {"150 K": 3.2e-24, "450 K": 1e-23}, "its_activation_energy_near_300_K_eV": 0.04}}, "agreement_between_methods": {"the_level_lies": {"in the gap's upper half": "HSE06, DD-r²SCAN, HISS and r²SCAN"}, "the_lower_barrier_on_the_curves_is": {"the electron's": "HSE06, DD-r²SCAN and HISS"}, "the_electron's_capture_is": {"inverted": "HSE06, DD-r²SCAN, HISS and r²SCAN"}, "the_hole's_capture_is": {"inverted": "HSE06, DD-r²SCAN, HISS and r²SCAN"}, "range_of_λ_among_the_hybrids_as_percent_of_its_mean": 9}, "atoms_in_HSE06": {"orbital_that_takes_the_carrier": "By Löwdin's projections at x = 0.5 and one k-point, which can make like atoms differ, it has 37% on N1 (mostly p) and 36% on N2 (mostly p), and 1% on the half of the atoms that is furthest from the defect.", "bonds_and_near_distances_that_change_most_Å_from_-1_to_-2": ["N2–N1 1.373 → 1.523", "Al5–N1 2.000 → 1.873", "N2–Al5 1.981 → 1.869", "Al4–H1 1.943 → 1.878", "N2–Al2 1.851 → 1.791", "Al1–N1 1.849 → 1.792"], "columns": "atom | place at x = 0, in Å from the defect's middle | move to x = 1, in Å | moments at x = 0 and 1, in μB | Bader charges likewise", "nearest_atoms": ["H1 | 0.95 -0.15 0.66 | 0.05 -0.03 0.00 | 0.00 0.00 | -0.83 -0.83", "N1 | -0.95 0.15 -0.66 | -0.08 -0.04 0.06 | 0.36 0.00 | -1.30 -1.66", "N2 | -0.28 1.35 -0.66 | 0.01 0.09 0.06 | 0.35 0.00 | -1.31 -1.67", "Al1 | -0.33 -1.29 0.30 | 0.01 0.01 -0.03 | 0.03 0.00 | 2.48 2.48", "Al2 | 1.29 1.52 0.30 | -0.01 -0.01 -0.03 | 0.03 0.00 | 2.48 2.48", "Al3 | -0.44 0.65 -2.45 | 0.02 -0.01 0.14 | 0.02 0.00 | 2.50 2.51", "Al4 | 2.59 -1.10 0.21 | -0.01 0.01 0.00 | 0.00 0.00 | 2.49 2.49", "Al5 | -2.05 1.59 0.20 | 0.07 -0.05 -0.05 | 0.05 0.00 | 2.49 2.51", "N3 | 2.81 0.67 -0.45 | 0.02 0.00 -0.01 | 0.01 0.00 | -2.48 -2.48", "N4 | 1.17 -2.18 -0.45 | 0.01 -0.02 0.00 | 0.01 0.00 | -2.48 -2.48", "N5 | -0.41 -1.24 2.20 | 0.01 0.00 -0.01 | 0.00 0.00 | -2.48 -2.48", "N6 | 1.21 1.57 2.20 | 0.01 -0.01 -0.01 | 0.00 0.00 | -2.48 -2.48", "N7 | -3.56 0.64 -0.38 | -0.05 0.02 0.00 | 0.03 0.00 | -2.46 -2.48", "N8 | -1.99 3.38 -0.38 | -0.04 0.03 0.00 | 0.03 0.00 | -2.46 -2.48"]}, "curves_in_HSE06": {"columns": "x | Q in u½Å | the cell's energy in eV above its own minimum, of H_i–N_i(-1) | of H_i–N_i(-2). Brackets mark a point that the curve leaves out, as one charge's electrons are changing their state there or before it, and a dash one that wasn't obtained.", "points": ["-1.48 | -1.95 | 2.625 | 6.218", "-1.12 | -1.47 | 1.420 | 4.449", "-0.75 | -0.99 | 0.617 | 3.001", "-0.38 | -0.50 | 0.152 | 1.837", "0.00 | 0.00 | 0.000 | 0.951", "0.25 | 0.33 | 0.061 | 0.531", "0.50 | 0.66 | 0.238 | 0.235", "0.75 | 0.99 | 0.522 | 0.058", "1.00 | 1.32 | 0.905 | 0.000", "1.39 | 1.83 | 1.663 | 0.138", "1.81 | 2.38 | (2.436) | 0.597", "2.24 | 2.95 | – | 1.396", "2.70 | 3.56 | – | 2.594"]}, "host_crystal": {"primitive_cell_Å": ["3.1071 0.0000 0.0000", "-1.5536 2.6908 0.0000", "0.0000 0.0000 4.9789"], "supercell_matrix": [[-4, 0, 0], [1, -2, 2], [2, 5, 0]], "nearest_image_Å": 12.4, "means_over_directions_in_r²SCAN": {"optical_permittivity": 4.24, "static_permittivity": 8.23, "mean_longitudinal_optical_phonon_meV": 113}, "masses_of_one_band_and_valley_in_HSE06": {"electron": {"density_of_states": 0.3, "harmonic_mean": 0.3}, "hole": {"density_of_states": 1.6, "harmonic_mean": 0.64}}}, "notes_on_the_results": {"notes_with_values_in_HSE06_unless_they_name_another_method": ["This H_i–N_i(-1) lies 0.20 eV above the lowest that was found at that charge, and so is metastable. The level between the two charges' lowest states is at 3.36 eV from the valence band's edge.", "H_i–N_i(-1) is never the lowest charge (a negative U), by at least 1.05 eV: 0 and -2 are equal at 4.40 eV from the valence band's edge.", "In r²SCAN the range of the hole's barrier includes an extension from a point at which two orbitals seem to mix, which tends to be too high."]}, "run_times": ["HSE06 relaxation and search for lower electronic states in our DFT code, 4 runs (162 atoms): 18 to 26 s each on one H100.", "HSE06 in our DFT code: both charges' relaxations, the points of both curves, and the searches for lower electronic states (162 atoms): 113 s on one H100.", "HSE06 relaxation of the perfect supercell, and band edges in the primitive cell, in our DFT code (160 atoms): 16 s on one H200.", "HSE06 electron–phonon couplings with the band edges in our DFT code (162 atoms): 88 s on one H100.", "DD-r²SCAN in our DFT code: both charges' relaxations, the points of both curves, and the searches for lower electronic states (162 atoms): 143 s on one H100.", "DD-r²SCAN relaxation of the perfect supercell, and band edges in the primitive cell, in our DFT code (160 atoms): 17 s on one H200.", "HISS in our DFT code: both charges' relaxations, the points of both curves, and the searches for lower electronic states (162 atoms): 155 s on one H100.", "HISS relaxation of the perfect supercell, and band edges in the primitive cell, in our DFT code (160 atoms): 34 s on one H200.", "r²SCAN in our DFT code: both charges' relaxations, the points of both curves, and the searches for lower electronic states (162 atoms): 489 s on 32 vCPUs (AMD EPYC 9755).", "r²SCAN relaxation of the perfect supercell, and band edges in the primitive cell, in our DFT code (160 atoms): 12 s on one H200."]}